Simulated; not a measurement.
{"formula": "Mg2Ni9O13", "space_group": "C2/m", "property": "relaxed structure and formation energy", "method": {"name": "r²SCAN+U (U = 2.4 eV on Ni)", "program": "dft", "known_error": "On oxides and halides with a U in our tests, it missed measured formation enthalpies by 0.03 eV per atom and volumes by 1% on average. Its competing phases and elements may have used any of our builds. Put on one zero, their energies agreed within 0.13 meV per atom in nine of ten, but about one magnetic run in fifty ended in another state."}, "notes": ["A learned potential took the relaxation's first steps, and DFT finished it. No distortion of lower symmetry was looked for, except any that an order of spins or orbitals brings, so the crystal may be unstable against one.", "The hull is built from a list of measured and predicted phases of these elements, in the same method. Most of those were relaxed by a learned potential and then loosely by DFT, which in a few left the potential's cell as it was.", "The energies of the metals with a U, and of O₂, F₂ and Cl₂, each have a shift that is fitted to measured formation enthalpies.", "The states at the Fermi level are averaged over about 0.1 eV.", "A label such as Ni1 counts that element's sites, in the structure's order.", "The formation energy is relative to hcp Mg, Ni's fitted energy and O₂'s fitted energy.", "r²SCAN+U can choose the wrong magnetic order, or give one to a crystal that really has none."], "caution": "Some of these results are doubtful; see the notes after them.", "structure": {"cell": {"a": 9.629, "b": 2.893, "c": 16.07, "beta": 99.33}, "sites": [["Mg", "4i", 0.2795, 0, 0.2688], ["Ni", "2a", 0, 0, 0], ["Ni", "4i", 0.148, 0, 0.5411], ["Ni", "4i", 0.2515, 0, 0.9188], ["Ni", "4i", 0.4405, 0, 0.625], ["Ni", "4i", 0.4961, 0, 0.834], ["O", "2d", 0, 0.5, 0.5], ["O", "4i", 0.0877, 0, 0.648], ["O", "4i", 0.1185, 0, 0.116], ["O", "4i", 0.1293, 0, 0.8114], ["O", "4i", 0.2039, 0, 0.4288], ["O", "4i", 0.3678, 0, 0.7289], ["O", "4i", 0.3688, 0, 0.0376]], "relaxed_in": "r²SCAN+U (U = 2.4 eV on Ni)", "before_relaxation": {"source": "a calculated one from the Materials Project", "space_group": "C2/m", "cell": {"a": 9.777, "b": 2.921, "c": 16.197, "beta": 98.98}, "sites": [["Mg", "4i", 0.2836, 0, 0.2712], ["Ni", "2a", 0, 0, 0], ["Ni", "4i", 0.1477, 0, 0.541], ["Ni", "4i", 0.2514, 0, 0.9183], ["Ni", "4i", 0.4384, 0, 0.6241], ["Ni", "4i", 0.4959, 0, 0.8329], ["O", "2d", 0, 0.5, 0.5], ["O", "4i", 0.0861, 0, 0.6484], ["O", "4i", 0.1163, 0, 0.1125], ["O", "4i", 0.1307, 0, 0.8093], ["O", "4i", 0.2042, 0, 0.4284], ["O", "4i", 0.3642, 0, 0.7285], ["O", "4i", 0.3712, 0, 0.0376]]}}, "values": {"formation_energy_eV_per_atom": -1.368, "energy_above_hull_meV_per_atom": 85, "band_gap_eV": 0.0, "states_at_fermi_level_per_eV_per_atom": 0.33, "unenhanced_sommerfeld_coefficient_mJ_per_K2_per_mol_of_atoms": 0.77, "density_g_per_cm3": 5.9, "volume_Å3_per_atom": 9.2, "magnetic_order": "ferrimagnetic", "kind_of_order_is_decided_in_this_method": false, "net_moment_μB_per_formula_unit": 10.0, "dimensions_of_bonding": 3, "is_polar": false, "nearest_neighbours_Å": {"Ni–O": 1.9, "Mg–O": 2.03}, "neighbours": {"Mg": "8 O (6 at 2.03 to 2.23 and 2 at 2.68 to 2.78 Å)", "Ni1, Ni4 and Ni5": "6 O at 1.91 to 2.25 Å [NiO₆ octahedron, uneven bonds, angles 83 to 101°]", "Ni2 and Ni3": "6 O at 1.90 to 2.06 Å [NiO₆ octahedron, angles 86 to 95°]", "O1 and O7": "6 Ni at 2.05 to 2.25 Å", "O2 and O4": "3 Ni at 1.90 to 2.02 Å and 2 Mg at 2.21 to 2.23 Å", "O3 and O5": "5 Ni at 1.97 to 2.09 Å and 1 Mg at 2.68 to 2.78 Å", "O6": "2 Ni at 1.91 and 1.92 Å and 2 Mg at 2.03 Å"}, "shortest_distances_of_other_pairs_Å": {"Mg–Mg": 2.89, "Ni–Ni": 2.89, "Mg–Ni": 2.93}, "lowest_mixture_of_other_formulas": [{"formula": "Ni7O8", "space_group": "Fm-3m", "share_of_atoms": 0.67, "formation_energy_eV_per_atom": -1.166, "structure_is_from": "our own calculations"}, {"formula": "Mg4Ni3O8", "space_group": "I4/mmm", "share_of_atoms": 0.312, "formation_energy_eV_per_atom": -2.152, "structure_is_from": "our own calculations"}, {"formula": "O2", "share_of_atoms": 0.018}], "energy_above_that_mixture_meV_per_atom": 85}, "notes_on_the_results": {"notes": ["Through its 8 O, Mg shares faces with 2 Mg, edges with 10 Ni, and corners with 6 Ni. Through its 6 O, each Ni shares edges with 0 to 3 Mg and 7 to 12 Ni, and corners with 0 to 2 Mg and 4 to 5 Ni (Ni–O–Ni 119 to 180°).", "No other structure of this formula was found to lie lower.", "The magnetic order is undecided, since the lowest states are too close to rank with confidence.", "Occupations of the d shells' natural orbitals, out of 1 for each spin, with U = 2.4 eV on Ni: Ni1, majority 1.00 × 3, 0.99 × 2 and minority 0.99 × 3, 0.18, 0.16; Ni2, majority 1.00 × 3, 0.97, 0.85 and minority 1.00 × 3, 0.24, 0.16; Ni3, majority 1.00 × 3, 0.97, 0.90 and minority 1.00 × 3, 0.21, 0.17; Ni4, majority 1.00 × 2, 0.99, 0.97, 0.92 and minority 1.00 × 2, 0.99, 0.19, 0.17. Other sites are left out.", "The electrons with a U may settle in several states, and this is the lowest that a search found in this cell.", "The crystal comes out as a metal with its U, which suits insulators: a U favours moments, and an order of charges or orbitals that would open a gap can be missed."]}, "run_times": {"relaxation_and_ground_state": ["The learned potential PET-OMat, first guess at the structure, which DFT may not use (24 atoms): 9 s on 4 vCPUs (AMD EPYC).", "r²SCAN+U single point, 69 runs: from 11 s (24 atoms, 90 k-points, light settings) to 2.4 min (48 atoms, 60 k-points, spin-polarised, light settings) on 4 vCPUs, summing to 77 min.", "r²SCAN+U single point, 7 runs (spin-polarised): from 15 s (24 atoms, 90 k-points, light settings) to 1.8 min (24 atoms, 500 k-points) on 16 vCPUs, summing to 4.7 min.", "r²SCAN+U single point, 6 runs (spin-polarised): from 4 s (48 atoms, 45 k-points, light settings) to 7 s (48 atoms, 250 k-points) on one H100 GPU, summing to 34 s.", "r²SCAN+U search for the lowest filling of the orbitals, 2 runs (24 atoms, 15 k-points, spin-polarised, light settings): 17 to 68 s each on 4 vCPUs (Intel Xeon 6975P-C).", "r²SCAN+U relaxation, 5 runs (spin-polarised): from 46 s (24 atoms, 225 k-points, 5 steps) to 2.4 min (24 atoms, 225 k-points, 14 steps) on 16 vCPUs, summing to 7.6 min.", "r²SCAN+U relaxation (24 atoms, 225 k-points, spin-polarised, 10 steps): 11 s on one H100 GPU.", "r²SCAN+U single point with band energies (24 atoms, 500 k-points, bands at 291 k-points, spin-polarised): 55 s on 16 vCPUs (AMD EPYC).", "r²SCAN+U single point with band energies (24 atoms, 500 k-points, bands at 28 k-points, spin-polarised): 2.2 min on 4 vCPUs (Intel Xeon 6975P-C).", "Together these used 8.9 vCPU-hours and 44 s of an H100."]}}